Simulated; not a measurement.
{"subject": "Diffusion of one Ti adatom on monolayer MoSe₂", "series": ["Adatoms on monolayer MoSe₂, in which the adatom changes", "Ti adatoms on free-standing monolayers, in which the monolayer changes"], "substrate": "The cell has Mo₁₆Se₃₂ and one adatom, in 13.22 × 13.22 Å at 60°, and is 18.8 Å high. The sheet is free-standing, with no atom held, and its unstrained r²SCAN+rVV10 lattice constant is 3.304 Å. The clean slab was relaxed in each semilocal method, also from one random shake, which found nothing lower by over 0.02 eV.", "method": {"r²SCAN+rVV10": "Plane-wave PAW in the DFT code, with a cutoff of 450 eV (the middle of a smooth one), 2 × 2 k-points centred on Γ, Gaussian smearing of 0.01 eV extrapolated to zero, and a dipole correction. Spin is collinear, with a free moment. Each site and saddle is converged to 0.03 eV/Å on DFT's own forces, and each saddle's DFT curvature along its path is negative or nearly zero, unless a doubt says otherwise. Forces had an SCF tolerance of 1e-6 eV an atom, which is looser than the default. Each energy had the default, and the program's search for lower electronic states.", "rev-vdW-DF2": "Converged in the same way at its own lattice constant (-0.0%), with a cutoff of 420 eV. Its points began at r²SCAN+rVV10's, and it had no search of its own for other sites or paths.", "PBEsol": "Converged in the same way at its own lattice constant (-1.1%), with a cutoff of 420 eV. Its points began at r²SCAN+rVV10's, and it had no search of its own for other sites or paths.", "HSE06+D3(BJ)": "Single points on r²SCAN+rVV10's structures, at 420 eV, with the search for lower electronic states. D3 has its published weights, under which its coefficients can jump along a path, so the barriers are HSE06's without it. Only each route's highest saddle was repeated.", "search": "The learned potential PET-MAD-S v1.6.0, corrected to this case's 44 r²SCAN+rVV10 points, proposed the structures. From 7 unlike places it found 3 sites and traced 3 paths between sites. Exchange with the surface's atoms isn't covered. Every energy here is DFT's, but which sites a saddle joins, and the stability of each point in other directions, rest on that corrected potential.", "left_out": "The energies have no zero-point or thermal part, and no spin–orbit coupling. The cell is neutral, and the surface has no defects but those named."}, "known_errors": ["Against 87 measured barriers on flat faces, mostly of metals, r²SCAN+rVV10's median error is 26% (0.08 eV), more often too high than too low, which misses our mark of 20%. Between cases that share an adatom or a substrate and differ by over 0.1 eV, it has the right order in 169 of 186 pairs, with a mean error of 47% of the mean difference. The measurements have errors too, and those of different laboratories sometimes differ severalfold. Only 9 of them aren't on metals (Ge(001), Si(001), TiO2(110), graphene), and there the median error is 31% (0.09 eV), or 26% in PBEsol.", "Against 26 measured adsorption energies of metal atoms, nearly all on metals, r²SCAN+rVV10's median error is 26% (0.53 eV; always guessing the measured median gives 15%), and it binds too strongly in 21. That misses our mark of 10%.", "A harder search from other starts, begun on another potential, was made for 10 random cases of this sort. It changed 1 of 8 barriers by over 0.03 eV (+0.03 eV), and 1 more had a value in only one of the searches. Rearranged structures are only met by chance, and it met one over 0.1 eV below the usual search's lowest in none of those cases. In one its lowest site was 0.4 eV (15%) higher.", "In 5 random cases on sheets, a wider cell changed barriers by a mean of 0.01 eV (2% of their mean size) and at most 0.02 eV, and adsorption energies by a mean of 0.03 eV (1% of their mean size) and at most 0.08 eV. In 1 case the larger cell gave no barrier."], "meanings": "An adsorption energy is from the clean slab and the free atom, and is negative where the atom binds. A barrier for hopping is the highest saddle on the lowest route that was found from the adatom's lowest site to a copy of it, less that site's energy. A structure counts as rearranged, and not as a site, if an atom of the slab has left its place, or if the adatom lies over 2 Å below where it would touch the slab from above (by covalent radii).", "doubts": ["Some of these results are doubtful; see the notes after them."], "energies_eV": {"barrier for hopping, in the easiest direction": {"r²SCAN+rVV10": 0.411, "HSE06": 0.432}, "adsorption energy": {"r²SCAN+rVV10": -1.967, "HSE06+D3(BJ)": -2.03}}, "agreement_between_methods": ["The barrier for hopping spans 0.203 eV among these 4 methods, or 41% of their mean size.", "The adsorption energy spans 0.533 eV among these 4 methods, or 25% of their mean size.", "They agree on the sign of each energy that more than one of them gives."], "rates_per_second": {"about": "At 25, 100, 250 and 400 °C, for crossing one copy of that saddle from the site that its barrier counts from, by transition-state theory with no tunnelling or recrossing. Every method takes r²SCAN+rVV10's prefactors, which treat the adatom alone, on a held slab, as a quantum harmonic oscillator. The prefactors haven't been checked against measurements, and an error of 0.1 eV in a barrier changes a rate 49-fold at 25 °C and 5.6-fold at 400 °C.", "hopping, in the easiest direction": {"prefactor": "1.3e13, 1.3e13, 1.3e13, 1.2e13 (from vibrations of 4.5, 5.3 and 5.3 THz at the site, and 2.4 and 4.4 THz across the saddle)", "r²SCAN+rVV10": "1.5e6, 3.6e7, 1.4e9, 1.0e10", "rev-vdW-DF2": "3.1e4, 1.7e6, 1.5e8, 1.9e9", "PBEsol": "5.4e2, 6.5e4, 1.5e7, 3.1e8", "HSE06": "6.5e5, 1.9e7, 8.6e8, 7.3e9", "fastest_over_slowest": "2.7e3, 5.5e2, 90, 33"}}, "routes_in_r²SCAN+rVV10": {"barrier for hopping, in the easiest direction": "Routes of this height span the whole plane. On the corrected potential one of them has 2 moves, of 1.9 and 1.9 Å, and advances by (3.3, 0.0) Å."}, "sites_and_saddles_in_r²SCAN+rVV10": {"lowest site": {"place": "the site above Mo", "nearest_neighbours_A": "2 Se at 2.49, 1 Se at 2.55, 1 Mo at 3.18", "height_over_the_clean_slab's_outermost_atom_A": 1.58, "most_displaced_atom_of_the_slab": "Se, by 0.13 Å", "adatom's_Bader_charge_e": 1.0, "adatom's_Hirshfeld_moment_muB": 2.3, "cell's_moment_muB": 4.0, "highest_filled_and_lowest_empty_level_at_the_sampled_k_points_from_the_vacuum_eV": {"r²SCAN+rVV10": [-3.74, -3.44], "HSE06+D3(BJ)": [-3.7, -3.05]}, "atoms_around_the_adatom_A": "Ti 0.00 0.00 0.00; Se -0.10 -1.97 -1.52; Se 1.65 1.07 -1.52; Se -1.76 1.02 -1.54; Mo -0.05 0.03 -3.18; Se 3.24 -1.87 -1.56; Se -3.40 -1.88 -1.57; Se -0.07 3.89 -1.57"}, "saddle of the hop": {"energy_over_the_lowest_site_eV": 0.411, "place": "0.3 Å from a hexagon's centre", "nearest_neighbours_A": "1 Se at 2.52, 1 Se at 2.64, 1 Se at 2.84", "height_over_the_clean_slab's_outermost_atom_A": 1.85, "most_displaced_atom_of_the_slab": "Se, by 0.07 Å", "adatom's_Bader_charge_e": 0.81, "adatom's_Hirshfeld_moment_muB": 2.69, "cell's_moment_muB": 4.0, "highest_filled_and_lowest_empty_level_at_the_sampled_k_points_from_the_vacuum_eV": {"r²SCAN+rVV10": [-3.9, -3.52], "HSE06+D3(BJ)": [-3.79, -3.21]}, "adatom's_rough_share_of_the_motion_along_the_path": 0.54, "atoms_around_the_adatom_A": "Ti 0.00 0.00 0.00; Se -0.25 1.71 -1.83; Se 1.46 -1.25 -1.81; Se -1.84 -1.18 -1.81; Mo 1.44 0.71 -3.47; Se 3.10 1.67 -1.82; Mo -1.88 0.72 -3.51; Mo -0.20 -2.16 -3.49"}, "other site 1": {"energy_over_the_lowest_site_eV": 0.381, "place": "a hexagon's centre", "nearest_neighbours_A": "1 Se at 2.67, 1 Se at 2.70, 1 Se at 2.77", "height_over_the_clean_slab's_outermost_atom_A": 1.95, "most_displaced_atom_of_the_slab": "Mo, by 0.03 Å", "adatom's_Bader_charge_e": 0.75, "adatom's_Hirshfeld_moment_muB": 2.8, "cell's_moment_muB": 4.0, "highest_filled_and_lowest_empty_level_at_the_sampled_k_points_from_the_vacuum_eV": {"r²SCAN+rVV10": [-3.78, -3.44]}, "atoms_around_the_adatom_A": "Ti 0.00 0.00 0.00; Se -0.07 1.82 -1.95; Se 1.57 -1.01 -1.95; Se -1.70 -1.01 -1.94; Mo 1.60 0.89 -3.62; Mo -1.74 0.89 -3.62; Mo -0.07 -1.99 -3.62; Se 3.24 1.84 -1.94"}}, "clean_surface": {"band_edges_on_a_Γ_centred_3x3_mesh_from_the_vacuum_eV": {"r²SCAN+rVV10": [-5.58, -4.01], "HSE06+D3(BJ)": [-5.72, -3.81]}, "the_same_at_the_k_points_of_the_adatom's_runs,_which_can_miss_the_edges": {"r²SCAN+rVV10": [-5.69, -3.86], "HSE06+D3(BJ)": [-5.86, -3.64]}}, "free_atom": {"moment_muB": {"r²SCAN+rVV10": 4.0, "rev-vdW-DF2": 3.5, "PBEsol": 4.0, "HSE06+D3(BJ)": 2.0}, "note": "Each is that method's lowest state, while the real atom has 2 unpaired electrons (by ASE's table)."}, "notes_on_the_results": {"doubts": ["For the lowest site, the program warned in r²SCAN+rVV10 of reoriented spins."]}, "run_times": ["r²SCAN+rVV10 scan of a sheet's lattice constant in the DFT code (3 atoms): 17 s on 8 vCPUs (AMD EPYC).", "r²SCAN+rVV10 relaxation of a clean slab (48 atoms): 177 s on 16 vCPUs (AMD EPYC).", "search for sites and paths on the learned potential PET-MAD-S v1.6.0 (49 atoms): 47 s on 8 vCPUs (Intel Xeon).", "r²SCAN+rVV10 single points that steer the search in the DFT code, 5 runs (49 atoms): 13 to 25 s each on one H100.", "search for sites and paths on the learned potential PET-MAD-S v1.6.0, corrected to the DFT points so far, 4 runs (49 atoms): 91 to 402 s each on 8 vCPUs (AMD EPYC, Intel Xeon).", "r²SCAN+rVV10 points that settle a minimum, and its search for lower states, in the DFT code, 2 runs (49 atoms): 49 to 81 s each on one H100.", "r²SCAN+rVV10 points that settle a saddle, and its search for lower states, in the DFT code, 2 runs (49 atoms): 92 to 226 s each on one H100.", "r²SCAN+rVV10 single point of a clean slab, with the search for lower states, in the DFT code (48 atoms): 176 s on 16 vCPUs (AMD EPYC).", "r²SCAN+rVV10 states of a free atom in the DFT code (1 atoms): 146 s on 8 vCPUs (AMD EPYC).", "r²SCAN+rVV10 single point of a clean slab, for its band edges, in the DFT code (48 atoms): 9 s on one H200.", "r²SCAN+rVV10 single points for the adatom's vibrations in the DFT code, 2 runs (49 atoms): 27 to 32 s each on one H100.", "rev-vdW-DF2 scan of a sheet's lattice constant in the DFT code (3 atoms): 22 s on 8 vCPUs (AMD EPYC).", "rev-vdW-DF2 relaxation of a clean slab, 2 runs (48 atoms): 13 to 74 s each on 16 vCPUs (AMD EPYC).", "rev-vdW-DF2 single point of a clean slab, with the search for lower states, in the DFT code (48 atoms): 49 s on 16 vCPUs (AMD EPYC).", "rev-vdW-DF2 states of a free atom in the DFT code (1 atoms): 72 s on 8 vCPUs (AMD EPYC).", "rev-vdW-DF2 points that settle a minimum, and its search for lower states, in the DFT code (49 atoms): 50 s on one H100.", "rev-vdW-DF2 points that settle a saddle, and its search for lower states, in the DFT code (49 atoms): 85 s on one H100.", "PBEsol scan of a sheet's lattice constant in the DFT code (3 atoms): 14 s on 8 vCPUs (AMD EPYC).", "PBEsol relaxation of a clean slab, 2 runs (48 atoms): 9 to 67 s each on 16 vCPUs (AMD EPYC).", "PBEsol single point of a clean slab, with the search for lower states, in the DFT code (48 atoms): 39 s on 16 vCPUs (AMD EPYC).", "PBEsol states of a free atom in the DFT code (1 atoms): 24 s on 8 vCPUs (AMD EPYC).", "PBEsol points that settle a minimum, and its search for lower states, in the DFT code (49 atoms): 53 s on one H100.", "PBEsol points that settle a saddle, and its search for lower states, in the DFT code (49 atoms): 42 s on one H100.", "HSE06+D3(BJ) single point of a clean slab, with the search for lower states, in the DFT code (48 atoms): 41 s on one H200.", "HSE06+D3(BJ) states of a free atom in the DFT code (1 atoms): 34 s on 8 vCPUs (AMD EPYC).", "HSE06+D3(BJ) single point of a clean slab, for its band edges, in the DFT code (48 atoms): 15 s on one H200.", "HSE06+D3(BJ) single points, with the search for lower states, in the DFT code (49 atoms): 123 s on one H100."]}